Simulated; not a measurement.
{"formula": "Na2UTiN4", "space_group": "P2/m", "property": "refractive index and optical absorption", "method": {"name": "r²SCAN by independent particles, moved to HSE06's gap, without excitons, local fields, phonons or spin–orbit coupling", "program": "dft", "known_error": "In our tests on 54 crystals with direct gaps over 1.2 eV, it missed the refractive index measured below the gap by 3% on average, while Abbe numbers were about a quarter too high, and absorption near the edge was often only half the measured."}, "notes": ["The onsets share the error of HSE06's gap. In our three tests on gaps that end in an empty f level, HSE06 without spin–orbit coupling lay 0 to 1.1 eV above the measured optical gap.", "Coordinates of k are in the reciprocal axes of the conventional cell.", "The remaining notes are on the crystal's structure and ground state.", "In our tests against measurement, r²SCAN bound U₂N₃ too strongly, by 0.12 to 0.15 eV per atom, though it had UN's formation energy right.", "With spin–orbit coupling a gap in r²SCAN is usually too narrow, so it needn't be nearer the real one than the gap without."], "caution": "Some of these results are doubtful; see the notes after them.", "structure": {"cell": {"a": 5.509, "b": 3.35, "c": 5.852, "beta": 107.17}, "sites": [["Na", "1a", 0, 0, 0], ["Na", "1e", 0.5, 0.5, 0], ["U", "1f", 0, 0.5, 0.5], ["Ti", "1g", 0.5, 0, 0.5], ["N", "2m", 0.2402, 0, 0.6892], ["N", "2n", 0.2713, 0.5, 0.3152]], "relaxed_in": "r²SCAN", "starting_structure": "a calculated one from the Alexandria database"}, "values": {"refractive_index_at_long_wavelengths": 2.73, "electronic_permittivity": 7.44, "refractive_index_at_589_nm": 3.09, "refractive_index_at_589_nm_by_polarisation": {"nearly perpendicular to the ab plane": 2.49, "along b": 3.18, "at 3° from a": 3.51}, "birefringence_at_long_wavelengths": 0.777, "birefringence_at_589_nm": 1.02, "abbe_number": null, "onset_of_direct_absorption_at_1_per_μm_eV": 2.1, "onset_above_band_gap_eV": 0.38, "onset_of_direct_absorption_at_10_per_μm_eV": 2.77, "direct_absorption_at_589_nm_per_μm": 1.1, "efficiency_of_an_ideal_solar_cell_0.5_μm_thick_by_direct_absorption_percent": 15.0}, "ground_state": {"method": "r²SCAN", "program": "dft", "energy_above_hull_meV_per_atom": 11, "magnetic_order": "none"}, "notes_on_the_results": {"notes": ["Every transition is moved up by 0.91 eV, which makes the least direct gap 1.99 eV, as in HSE06. The band gap in HSE06 is 1.73 eV, and without phonons nothing is absorbed between the two.", "The transition across r²SCAN's least direct gap, at the zone-boundary point k = (0.5, 0, 0), is weak: its Kane energy 2|p|²/m is 0.09 eV, as a mean over polarisations. No transition at that point up to 3.0 eV higher has a mean Kane energy of 1 eV.", "Some polarisation reaches 1 per μm at 2.01 eV, and at 2.54 eV all of them do, a spread of 0.53 eV. The first polarisation lies at 44° from c and the last along b, 90° apart.", "Up to 9 eV, the mean ε₂, smoothed by 0.1 eV, has 5 peaks, of which the lowest in energy and the most prominent are 8.0 at 3.4 eV, 8.5 at 4.2 eV, 7.7 at 7.3 eV and 5.9 at 8.6 eV.", "Light of 589 nm lies above the direct gap, so the index there is the real part of a complex one, which we haven't tested and which can change fast with the wavelength. The mean index rises by 0.4031 from 656 to 486 nm, for an Abbe number of 5.2, which doesn't count, since the crystal absorbs at or near those wavelengths.", "Sunlight (AM1.5G) offers 21.8 mA/cm² above the band gap of 1.73 eV, of which a film 500 nm thick on a mirror, with no reflection at its front, absorbs 11.5 by direct transitions. With only the radiative loss of a perfect absorber with that gap, a film's efficiency would be 15.0%.", "With an empty 5f shell, the real absorption can begin far under HSE06's gap. UO₃'s begins about 1 eV under it (Wei et al., Chem. Sci. 16, 6744, 2025), and uranyl salts absorb from 2.5 eV (Skrodzki et al., Sci. Rep. 8, 11629, 2018), though our HSE06 gives UO₂F₂ a gap of 5.0 eV. If p, d or f levels of uranium form a band edge, spin–orbit coupling mixes them, which can brighten a weak or forbidden transition, though not one that parity forbids, and can shrink the spread between polarisations. r²SCAN misplaces the f levels of uranium, so the transitions from or to them are unreliable.", "Spin–orbit coupling, which is left out, narrows the band gap by 0.16 eV, but hardly changes the least direct one.", "The remaining notes are on the crystal's structure and ground state.", "At its size, the gap in r²SCAN is typically 20 to 40% too narrow, by our tests, and can be under half the real one."]}, "run_times": {"this_property": ["HSE06 single point with band energies, 2 runs (8 atoms, 150 k-points): 92 s (bands at 9 k-points) and 1.9 min (bands at 1 k-point) on 16 vCPUs.", "r²SCAN single point with independent-particle optics (8 atoms, 324 k-points, 73 bands, k·p interpolation between the k-points): 68 s on 4 vCPUs (Intel Xeon).", "r²SCAN single point with independent-particle optics (8 atoms, 324 k-points, 1 k-point for the optics, 28 empty bands): 31 s on 4 vCPUs (Intel Xeon).", "Together these used 61 vCPU-minutes."]}}